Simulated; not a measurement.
{"formula": "Ba(ClO3)2·H2O", "space_group": "C2/c", "property": "a calculation that gave no result", "of": {"calculation": "the study of a defect", "settings": {"put": "Cr", "on": "Ba", "light": true}}, "method": {"name": "the study of a defect, for the crystal as relaxed in r²SCAN", "program": "VASP 6.6.1"}, "notes": ["The remaining notes are on the crystal's structure and ground state.", "The gap in r²SCAN is typically 20 to 30% too narrow, by our tests."], "structure": {"cell": {"a": 12.572, "b": 7.858, "c": 8.922, "beta": 131.6}, "sites": [["Ba", "4e", 0, 0.1441, 0.25], ["H", "8f", 0.0419, 0.2715, 0.8651], ["Cl", "8f", 0.1953, 0.4755, 0.6928], ["O", "4e", 0, 0.8008, 0.25], ["O", "8f", 0.1153, 0.3605, 0.1191], ["O", "8f", 0.1523, 0.0174, 0.6364], ["O", "8f", 0.191, 0.4106, 0.5306]], "relaxed_in": "r²SCAN", "starting_structure": "a measured one from the Crystallography Open Database"}, "ground_state": {"method": "r²SCAN", "program": "our DFT code", "energy_above_hull_meV_per_atom": 97, "magnetic_order": "none"}, "notes_on_the_results": {"notes": ["Its levels aren't settled, since at a charge of +4 and +2 a run didn't finish or didn't settle."]}, "run_times": {"this_calculation": ["Our DFT code, r²SCAN single point (24 atoms, 3×3×3 k-mesh): 10 s on 4 vCPUs (Intel Xeon).", "Our DFT code, HSE06 single point with band energies (24 atoms, 16 k-points, bands at 4 k-points): 65 s on 16 vCPUs (AMD EPYC).", "Our DFT code, r²SCAN single point with band energies (24 atoms, 60 k-points, bands at 4 k-points): 9 s on 16 vCPUs (Intel Xeon).", "Our DFT code, r²SCAN DFPT Γ-point phonons, permittivity and Born charges with their ground state (24 atoms, 3×3×3 k-mesh, further k-points of its own for the field's response): 28 s on 16 vCPUs (AMD EPYC)."]}}